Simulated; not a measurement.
{"formula": "Sr2Cu3", "space_group": "Cmcm", "property": "optical response and colour of a metal", "method": {"name": "r²SCAN", "program": "dft", "known_error": "In our tests on 21 metals, its reflectance near 633 nm missed the measured one by 4 percentage points in the median, but by 19 to 28 in copper, TiN and AuAl₂, and in an earlier test by 38 in VN."}, "notes": ["The spectrum is that of independent particles, without local fields or spin–orbit coupling. The free electrons' damping isn't calculated, but taken as 0.1 eV. The transitions between bands are smeared by 0.1 eV, and their lifetimes, which would smooth peaks and dips, are left out.", "A reflectance is a flat surface's at normal incidence, and the colour is that of its mirror reflection in daylight. They and ε are means over polarisations. The film is free-standing and has that mean ε, and the sunlight is AM1.5G. The sphere is far smaller than the wavelength, and a value for a range is a mean over photon energy.", "r²SCAN puts the filled d bands of Cu too high, so any transitions from them begin too low, in a true metal by some tenths of an eV.", "The lowest plasmon is taken as the first energy at which ε₁ rises through zero with an ε₂ under 2, or under 5 if that zero is sharp. The strongest peak of energy loss can lie far higher."], "values": {"unscreened_plasma_energy_of_free_electrons_eV": 4.21, "least_unscreened_plasma_energy_over_polarisations_eV": 3.71, "polarisation_of_plasmon_and_onset": "along c", "lowest_plasmon_eV": 6.8, "interband_onset_eV": null, "reflectance_percent": {"450 nm": 48, "550 nm": 57, "633 nm": 57, "650 nm": 57}, "permittivity_at_633_nm": {"ε1": -5.7, "ε2": 11}, "interband_ε2": {"0.5 eV": 51, "0.75 eV": 33, "1 eV": 27, "1.25 eV": 19, "1.5 eV": 13, "2 eV": 11, "3 eV": 6.4, "5 eV": 2.4}, "plasmonic_quality_−ε1/ε2_at_633_nm": 0.51, "colour_CIELAB": {"L*": 80, "a*": -2, "b*": 7, "C*": 8}, "sunlight_absorbed_by_an_opaque_piece_percent": 38, "daylight_through_a_10_nm_film_percent": 40, "width_of_hyperbolic_range_eV": 0.0, "absorption_of_a_small_sphere_in_water_um2_per_um3": {"400 to 700 nm": 30, "700 to 1350 nm": 7.8}, "mean_interband_ε2_from_800_to_2500_nm": 27}, "structure": {"cell": {"a": 4.309, "b": 26.888, "c": 4.261}, "sites": [["Sr", "4c", 0, 0.0672, 0.25], ["Sr", "4c", 0, 0.8021, 0.25], ["Cu", "4c", 0, 0.3867, 0.25], ["Cu", "4c", 0, 0.4775, 0.25], ["Cu", "4c", 0, 0.6589, 0.25]], "relaxed_in": "r²SCAN", "starting_structure": "a calculated one from the Alexandria database"}, "ground_state": {"method": "r²SCAN", "program": "dft", "energy_above_hull_meV_per_atom": 41, "magnetic_order": "none"}, "notes_on_the_results": {"notes": ["The free electrons' plasma energy is 4.21 eV (3.7 along a, 4.0 along b and 4.8 along c). The plasmon is given for light polarised along c, where the crystal conducts best. With the transitions between bands, the lowest plasmon lies at 6.80 eV, where that polarisation's ε₁ rises through zero and ε₂, with the free electrons' part, is 1.0. By axis, the lowest plasmons are: 7.55 eV (a zero at 1.76 eV is too damped) along a, 6.91 eV along b and 6.80 eV along c.", "For light polarised along c, the ε₂ of the transitions between bands is already over 1 at 0.3 eV, the lowest energy that is looked at, so no onset is given. A clear window, in which it stays under 1 just above the plasmon, is looked for only where the plasmon lies under 5 eV.", "At 633 nm, by axis, ε is −0.91 + 11i along a, −8.0 + 10i along b and −8.1 + 13i along c. Depending on the polarisation, it reflects 45% along a, 63% along b and 62% along c, a contrast of 18 points.", "Between 0.5 and 5 eV, a small sphere of it in water absorbs with its most prominent peak at 4.89 eV, where its cross-section for each volume is 173 μm² per μm³ and ε is −2.4 + 1.7i for the polarisation that absorbs most. The sphere's plasmon needs ε₁ near −3.5 and a small ε₂.", "From 6.81 eV to 7.55 eV, ε₁ is negative for one polarisation and positive for another, and that is the widest of several such stretches. But to count as hyperbolic it has to be larger in size than ε₂ in both, and no such range is 0.05 eV wide. Within that stretch it comes nearest at 7.04 eV, where ε is −0.31 + 1.6i along a, −0.01 + 1.2i along b and 0.19 + 1.0i along c."]}, "run_times": {"this_property": ["r²SCAN single point with independent-particle optics (10 atoms, 240 k-points, 167 bands, k·p interpolation between the k-points): 2.6 min on 4 vCPUs (AMD EPYC)."]}}